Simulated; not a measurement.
{"step": "Si• + H₂ → Si–H + H", "site": "a dangling bond on Si, backed by three O", "place": "5.8 Å into the amorphous SiO₂ from interface 1, Si(001) under nitrided SiO₂", "stack": "nitrided SiO₂ on Si(001)", "series": ["the step X• + H₂ → X–H + H (X is the site's own atom), at the dangling bonds in a stack of nitrided SiO₂ on Si(001)"], "model": "The clean cell has 262 atoms and is 12.2 × 12.2 Å in the plane. It repeats 18 Å of Si and 12 Å of amorphous SiO₂, with no vacuum. In the plane the Si has r²SCAN's lattice constant (a = 5.444 Å). The film is one small, fully bonded network of about 2.3 g/cm³, which stands in for the glass. It has six N atoms near interface 1 and three near interface 2, but its band edges and permittivity are taken as the pure oxide's. The channel's atoms with one, two and three bonds to O or N number 4, 4 and 2 at interface 1, and 4, 6 and 1 at interface 2. The cell is one of 48 networks that were annealed by switching bonds under a model of springs, with five H atoms on chosen sorts of site. The learned potential PET-MAD relaxed the lowest, and r²SCAN chose among eight for a low energy, a clean gap, a small field in the channel and a usual density. The cell was aged until 47 anneals and pushes with PET-MAD proposed nothing that r²SCAN put 0.01 eV lower. r²SCAN then relaxed its atoms and its period. A real interface has many local structures, and this is only one.", "method": "Plane-wave PAW DFT in our DFT code, with waves that fade out about a cutoff of 510 eV and end at 561, the one k-point (¼, ¼, ¼) and 0.01 eV of Gaussian smearing. A model of springs sketched routes for this step, with its possible partners and the sides from which they meet. A learned potential followed those, and proposed 2 routes. The meta-GGA r²SCAN took a single point at each one's top, and relaxed the ends of the lowest 1, with all atoms free in a fixed lattice. It ran a climbing-image nudged elastic band of five inner images on 1 of them. The screened hybrid HSE06 then relaxed that route's ends and band again. The values in the double range-separated hybrid HISS and the long-range corrected hybrid LC-ωPBE are single points on HSE06's structures. The values in r²SCAN+rVV10 and the GGA RPBE are single points on r²SCAN's structures. The periodic images of each stage's fitted dipole are removed by this study's own model of layered dielectrics. Every functional's start, top and end were solved with a search for lower electronic states. This is one step at one site of one model, and another mechanism can be lower. The energies have no vibrations, tunnelling or temperature.", "known_errors": "Against 10 measured activation energies of H₂'s reaction with dangling bonds and of the H's loss, with zero-point terms, HSE06 was 0.35 eV off on average (16% of their size). That missed our marks, but beat predicting no change between like cases. The others' mean misses were: HISS 0.36 eV (17%), r²SCAN 0.39 eV (18%). At the Si and Ge of a channel, its barriers counted from H₂ in the gas were on average 0.33 eV too low (21%), and its energies to free an H atom 0.48 eV too high (18%). Some of the measured barriers count from H₂ dissolved in the oxide, which could move that first error by 0.1 eV (6%) either way. Those are all in Si, SiGe, SiC or SiO₂, and no other material's, passivant's or step's energy was checked. In 162 cases drawn at random, a wider search from another seed found a top over 0.1 eV lower in r²SCAN for 11, by up to 1.05 eV (65% of its barrier). In 124 cases, VASP's r²SCAN barrier on the same structures differed by 0.01 eV on average (0.9%). A site alone was relaxed once from the clean stack's structure, with no search for lower forms. ", "conventions": "The reaction energy is the end's less the start's. Each is this route's own local minimum, with the reactants or the products side by side, and their lowest form can lie well under it. Atoms keep their numbers in the clean stack, but for added ones and the site's own H, which follow those, and z runs across the layers. Each near atom is given in one periodic image, so a bond may cross the cell's edge. An IAO charge is an atom's charge in our DFT code's intrinsic atomic orbitals.", "bonds_in_HSE06": {"broken": ["H263–H264"], "formed": ["Si147–H263"]}, "barrier_eV": {"HSE06": 0.38, "HISS": 0.41, "LC-ωPBE": 0.44, "r²SCAN": 0.38, "r²SCAN+rVV10": 0.38, "RPBE": 0.43}, "reverse_barrier_eV": {"HSE06": 0.21, "HISS": 0.29, "LC-ωPBE": 0.31, "r²SCAN": 0.2, "r²SCAN+rVV10": 0.2, "RPBE": 0.13}, "reaction_energy_eV": {"HSE06": 0.17, "HISS": 0.13, "LC-ωPBE": 0.13, "r²SCAN": 0.18, "r²SCAN+rVV10": 0.18, "RPBE": 0.29}, "eV over the neutral dangling bond alone and H₂ in the gas": {"start": {"HSE06": 0.59, "HISS": 0.52, "LC-ωPBE": 0.57, "r²SCAN": 0.52, "r²SCAN+rVV10": 0.42, "RPBE": 0.9}, "top": {"HSE06": 0.97, "HISS": 0.94, "LC-ωPBE": 1.0, "r²SCAN": 0.9, "r²SCAN+rVV10": 0.81, "RPBE": 1.32}, "end": {"HSE06": 0.76, "HISS": 0.65, "LC-ωPBE": 0.69, "r²SCAN": 0.7, "r²SCAN+rVV10": 0.61, "RPBE": 1.19}}, "eV over the neutral passivated site alone and a free H atom": {"start": {"HSE06": 0.16, "HISS": 0.19, "LC-ωPBE": 0.19, "r²SCAN": -0.04, "r²SCAN+rVV10": -0.11, "RPBE": 0.18}, "top": {"HSE06": 0.54, "HISS": 0.61, "LC-ωPBE": 0.63, "r²SCAN": 0.34, "r²SCAN+rVV10": 0.27, "RPBE": 0.61}, "end": {"HSE06": 0.33, "HISS": 0.32, "LC-ωPBE": 0.32, "r²SCAN": 0.14, "r²SCAN+rVV10": 0.07, "RPBE": 0.48}}, "reaction_energy_between_the_separated_parts_eV": {"HSE06": 0.43, "HISS": 0.33, "LC-ωPBE": 0.37, "r²SCAN": 0.56, "r²SCAN+rVV10": 0.54, "RPBE": 0.71}, "agreement_of_the_functionals": {"spread_of_the_barrier": "0.06 eV, or 16% of HSE06's barrier", "all_give_the_reaction_energy_one_sign": true}, "paths": {"HSE06": {"distance_along_it_angstrom": [0.0, 0.46, 0.97, 1.47, 1.95, 2.54, 3.09], "uncorrected_energy_eV": [0.0, 0.02, 0.09, 0.21, 0.38, 0.21, 0.17], "lengths_angstrom": {"Si147–H263": [2.8, 2.63, 2.33, 1.99, 1.58, 1.47, 1.46], "H263–H264": [0.74, 0.74, 0.75, 0.77, 1.07, 1.86, 2.3]}}, "r²SCAN": {"distance_along_it_angstrom": [0.0, 0.49, 0.95, 1.51, 1.98, 2.58, 3.13], "uncorrected_energy_eV": [0.0, 0.02, 0.09, 0.21, 0.38, 0.22, 0.18], "lengths_angstrom": {"Si147–H263": [2.8, 2.62, 2.35, 1.98, 1.58, 1.47, 1.46], "H263–H264": [0.74, 0.74, 0.75, 0.78, 1.07, 1.86, 2.31]}}}, "hydrogen's_vibrations_in_r²SCAN": {"moving_atoms_with_all_others_held": ["H263", "H264"], "harmonic_modes_per_cm": {"start": [362, 476, 586, 697, 725, 4437], "top": ["1025i", 572, 672, 834, 969, 1585], "end": [323, 505, 665, 836, 902, 2334], "H₂ in the gas": [4437]}, "zero_point_energy_to_add_eV": {"barrier": {"H": -0.164, "D": -0.116}, "top_over_H₂_in_the_gas": {"H": 0.01, "D": 0.01}, "reverse_barrier": {"H": -0.058, "D": -0.041}, "reaction_energy": {"H": -0.107, "D": -0.075}}}, "rates": {"about": "Estimates as (kT/h) exp(−barrier/kT), with any zero-point term above, and with no entropy or tunnelling. They are for atoms that already lie as at that end, so the supply of a reactant isn't in them. A barrier under 0.15 eV has none, nor has a path with no top between its ends, or an end that is held or that lies over a dip. The isotope ratio is from the harmonic partition functions of the modes above. An error of 0.1 eV is a factor of 18 at 125 °C, and of 6 at 400 °C.", "forward at 125 °C": {"log10_per_second": {"HSE06": 10.2, "HISS": 9.8, "LC-ωPBE": 9.4, "r²SCAN": 10.2, "r²SCAN+rVV10": 10.2, "RPBE": 9.6}, "spread_in_decades": 0.8, "rate_over_that_with_D_for_every_moving_H": 5.4}, "forward at 400 °C": {"log10_per_second": {"HSE06": 11.5, "HISS": 11.3, "LC-ωPBE": 11.1, "r²SCAN": 11.5, "r²SCAN+rVV10": 11.5, "RPBE": 11.2}, "spread_in_decades": 0.4, "rate_over_that_with_D_for_every_moving_H": 3.1}, "reverse at 125 °C": {"log10_per_second": {"HSE06": 11.0, "HISS": 10.0, "LC-ωPBE": 9.7}, "spread_in_decades": 1.3, "rate_over_that_with_D_for_every_moving_H": 2.0}, "reverse at 400 °C": {"log10_per_second": {"HSE06": 12.0, "HISS": 11.4, "LC-ωPBE": 11.3}, "spread_in_decades": 0.7, "rate_over_that_with_D_for_every_moving_H": 1.7}}, "electrons_in_HSE06": {"gap of Si, eV": 1.13, "start": {"iao_charges": {"H263": 0.0, "H264": 0.01, "Si147": 1.37}, "hirshfeld_spins": {"Si147": 0.6}, "localised orbitals over the valence edge of Si": [{"eV": -0.71, "spin": "up", "filling": 1.0, "largest_shares": {"Si147": 0.38, "O206": 0.07, "O196": 0.07, "O199": 0.06}}]}, "top": {"iao_charges": {"H263": -0.13, "H264": -0.04, "Si147": 1.55}, "hirshfeld_spins": {"H264": 0.4, "Si147": 0.21, "H263": 0.08}, "localised orbitals over the valence edge of Si": [{"eV": -0.33, "spin": "up", "filling": 1.0, "largest_shares": {"H264": 0.42, "H263": 0.19, "Si147": 0.14}}]}, "end": {"iao_charges": {"H263": -0.2, "H264": 0.02, "Si147": 1.58}, "hirshfeld_spins": {"H264": 0.65}, "localised orbitals over the valence edge of Si": [{"eV": -2.57, "spin": "up", "filling": 1.0, "largest_shares": {"H264": 0.28}}]}}, "ends_in_HSE06": {"start": [{"atom": "H263", "bonds_angstrom": {"H264": 0.741}}, {"atom": "H264", "bonds_angstrom": {"H263": 0.741}}, {"atom": "Si147", "bonds_angstrom": {"O196": 1.635, "O199": 1.637, "O206": 1.639}, "bond_angles_degrees": [103.1, 113.4, 114.4]}], "end": [{"atom": "H263", "bonds_angstrom": {"Si147": 1.459}}, {"atom": "H264", "bonds_angstrom": {}}, {"atom": "Si147", "bonds_angstrom": {"H263": 1.459, "O196": 1.627, "O199": 1.629, "O206": 1.631}, "bond_angles_degrees": [104.1, 107.3, 108.6, 108.7, 113.9, 114.1]}]}, "near_atoms_in_HSE06_angstrom": {"start": {"H264": [0.71, -0.23, -0.52], "H263": [0.26, -0.24, 0.07], "O190": [0.53, 0.38, 2.18], "O211": [-0.64, -2.11, 0.83], "O248": [1.22, 1.6, -1.61], "Si147": [-2.18, 1.1, -0.31], "O227": [-0.5, -1.78, -1.86], "Si182": [0.02, -2.61, -0.56], "O199": [-1.4, 1.08, -1.75], "O208": [2.63, 0.98, 0.53], "Si178": [2.1, 0.23, 1.86], "Si168": [2.22, 2.18, -0.47], "O260": [1.62, -2.66, -0.48], "Si176": [-0.19, 2.0, -2.3], "O243": [2.32, -1.34, 1.72], "O196": [-3.48, 0.16, -0.58], "Si161": [-0.17, 1.37, 3.24], "O206": [-2.56, 2.6, 0.23], "Si166": [2.78, -2.39, 0.61], "O249": [-1.76, 1.15, 3.15], "O238": [-2.28, -1.39, 2.75], "O200": [-0.55, 3.45, -1.67], "Si159": [-3.93, -1.4, -0.71], "Si156": [-2.24, 3.96, 1.08]}, "top, those over 0.1 Å from the start": {"H264": [0.0, 0.0, 0.0], "H263": [-0.94, 0.43, 0.3], "O190": [0.51, 0.28, 2.28], "O248": [1.09, 1.49, -1.58], "O199": [-1.56, 1.19, -1.91], "O208": [2.53, 0.92, 0.53], "Si168": [2.13, 2.1, -0.49]}, "end, those over 0.1 Å from the start": {"H264": [0.6, -0.31, -0.31], "H263": [-1.35, 0.48, 0.62], "O248": [1.12, 1.52, -1.55], "O199": [-1.49, 1.13, -1.8]}}, "run_times": ["r²SCAN relaxation in our DFT code (262 atoms): 54 s on 16 vCPUs (AMD EPYC).", "r²SCAN single point with a search for lower states in our DFT code, 5 runs (261 to 263 atoms): 115 to 197 s each on 16 vCPUs (AMD EPYC).", "sketches of the reaction's routes from a model of springs: 3 s on 2 vCPUs (AMD EPYC).", "searches for saddles and their ends with a learned potential, and not DFT (263 atoms): 138 s on one shared H100.", "r²SCAN single point in our DFT code, 2 runs (263 atoms): 83 to 180 s each on 16 vCPUs (AMD EPYC).", "r²SCAN relaxation of a reaction's end in our DFT code, 3 runs (261 to 263 atoms): 115 to 147 s each on 16 vCPUs (AMD EPYC).", "r²SCAN elastic band in our DFT code (263 atoms): 1,362 s on 32 vCPUs (Intel Xeon).", "HSE06 relaxation in our DFT code (262 atoms): 19 s on one H200.", "HSE06 single point with a search for lower states in our DFT code, 3 runs (262 to 263 atoms): 33 to 40 s each on one H200.", "HSE06 relaxation of a reaction's end in our DFT code (263 atoms): 21 s on one H200.", "HSE06 relaxation of a reaction's end in our DFT code, 2 runs (261 to 263 atoms): 25 to 26 s each on one H100.", "HSE06 elastic band in our DFT code (263 atoms): 199 s on one H200.", "HSE06 single point with a search for lower states in our DFT code, 2 runs (261 to 263 atoms): 33 to 39 s each on one H100.", "HISS single point with a search for lower states in our DFT code (263 atoms): 63 s on one H100.", "HISS single point with a search for lower states in our DFT code, 4 runs (261 to 263 atoms): 47 to 62 s each on one H200.", "RPBE single point with a search for lower states in our DFT code, 5 runs (261 to 263 atoms): 96 to 137 s each on 16 vCPUs (AMD EPYC).", "r²SCAN+rVV10 single point with a search for lower states in our DFT code, 5 runs (261 to 263 atoms): 92 to 167 s each on 16 vCPUs (AMD EPYC).", "LC-ωPBE single point with a search for lower states in our DFT code, 2 runs (263 atoms): 75 to 85 s each on one H200.", "LC-ωPBE single point with a search for lower states in our DFT code, 3 runs (261 to 263 atoms): 87 to 90 s each on one H100.", "r²SCAN displacements of hydrogen in our DFT code, 3 runs (263 atoms): 585 to 711 s each on 16 vCPUs (AMD EPYC)."]}